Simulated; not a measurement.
{"formula": "NaFeCr2O8", "space_group": "C2/m", "property": "effective masses", "method": {"name": "r²SCAN+U without spin–orbit coupling or phonons, as the bare bands' conductivity masses, averaged over each edge's carriers at 300 K", "program": "The DFT code and BoltzTraP2 26.3.1"}, "notes": ["A carrier's mass is the harmonic mean over directions.", "The distance to the next band is the least at one k-point, among the states within 0.1 eV of the edge.", "The moments are held in their order, which a real crystal may have lost at 300 K. Another order, even of nearly the same energy, can halve or double a heavy mass.", "Values are capped at 50 mₑ. A heavier mass is only rough, and the interpolation's noise can make it far too light.", "These masses can depend strongly on the U, and with the same U two codes differed by a quarter in one of our tests. Real carriers in such a crystal may hop as small polarons, which are left out.", "The remaining notes are on the crystal's structure and ground state.", "In our tests on oxides, the gap in r²SCAN with a U missed measured ones by 0.5 eV on average, and was about as often too wide as too narrow.", "r²SCAN+U can choose the wrong magnetic order, or give one to a crystal that really has none."], "caution": "Some of these results are doubtful; see the notes after them.", "structure": {"cell": {"a": 8.524, "b": 5.512, "c": 6.829, "beta": 90.19}, "sites": [["Na", "2a", 0, 0, 0], ["Fe", "2c", 0, 0, 0.5], ["Cr", "4i", 0.3609, 0, 0.729], ["O", "4i", 0.2296, 0, 0.5538], ["O", "4i", 0.2781, 0, 0.9368], ["O", "8j", 0.0286, 0.2501, 0.2907]], "relaxed_in": "r²SCAN+U (U = 2.5 eV on Fe and 1 eV on Cr)", "starting_structure": "a calculated one from the Materials Project"}, "values": {"electron_mass_mₑ": 3.4, "electron_masses_by_direction_mₑ": {"along b": 1.2, "at 6° from the normal to the bc plane": 12, "at 6° from c": "over 50"}, "electron_density_of_states_mass_mₑ": 8.8, "effective_density_of_conduction_states_at_300_K_per_cm3": 6.6e+20, "distance_to_the_next_conduction_band_of_its_spin_eV": 0.06, "hole_mass_mₑ": 2.9, "hole_masses_by_direction_mₑ": {"along b": 1.7, "at 10° from [10−1]": 2.6, "at 23° from [101]": 14}, "hole_density_of_states_mass_mₑ": 3.3, "effective_density_of_valence_states_at_300_K_per_cm3": 1.5e+20, "distance_to_the_next_valence_band_of_its_spin_eV": 0.03}, "ground_state": {"method": "r²SCAN+U", "program": "dft", "energy_above_hull_meV_per_atom": 0, "magnetic_order": "antiferromagnetic"}, "notes_on_the_results": {"notes": ["Electrons: 1.25 mₑ along b, 11.9 at 6° from the normal to the bc plane and 130 at 6° from c, with a harmonic mean of 3.36. Their density-of-states mass, with all bands and valleys, is 8.83 mₑ. At the edge's own wavevector, the next band of its spin lies 0.30 eV higher. Among the states within 0.1 eV of the edge, that vertical distance falls to about 0.06 eV.", "The magnetic cell is twice as large as the crystal's primitive cell. That folds the bands, so the next band can be the same one, brought from another wavevector."], "on_the_method": {"known_error": "We have no test on magnets or on bands as narrow as its electrons', whose masses depend strongly on the functional and the U, and whose real carriers often hop as small polarons."}}, "run_times": {"this_property": ["r²SCAN+U single point with band energies, 5 runs (24 atoms, 120 k-points, spin-polarised): from 26 s (bands at 268 k-points) to 93 s (bands at 320 k-points) on 16 vCPUs, summing to 4.5 min.", "BoltzTraP2, band interpolation and Boltzmann transport (24 atoms, 20 bands, 577 irreducible k-points): 8 s on 4 vCPUs (Intel Xeon).", "Together these used 72 vCPU-minutes."]}}